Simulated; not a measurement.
{"formula": "Ca5AgO6", "space_group": "C2/m", "property": "Bader charges", "method": {"name": "r²SCAN, with Bader's analysis of the density", "program": "our DFT code", "known_error": "In our tests on over 100 crystals, our DFT code's and VASP's mean charges of an element differed by 0.01 e in the median, and by about 0.3 e at most, in perchlorates, where our DFT code's match a calculation with all the electrons."}, "notes": ["Sites are numbered by element in the order of the structure's list, and are given only where an element's atoms differ by 0.05 e or more.", "A Bader charge is not an oxidation state: in a salt it's usually smaller, and in an alloy it also counts how the atoms share the space.", "Our own script averages the atoms' charges, and gives any maximum of the density on a bond between two like atoms of a non-metal or metalloid to those atoms.", "The remaining notes are on the crystal's structure and ground state.", "r²SCAN can choose the wrong magnetic order, or give one to a crystal that really has none."], "caution": "The crystal's structure or ground state is in some doubt; see the notes after the results.", "structure": {"cell": {"a": 5.944, "b": 9.978, "c": 5.945, "beta": 112.01}, "sites": [["Ag", "2a", 0, 0, 0], ["Ca", "2d", 0, 0.5, 0.5], ["Ca", "4g", 0, 0.3359, 0], ["Ca", "4h", 0, 0.1619, 0.5], ["O", "4i", 0.2662, 0, 0.7306], ["O", "8j", 0.2445, 0.1669, 0.2465]], "relaxed_in": "r²SCAN", "starting_structure": "a calculated one from the Alexandria database"}, "values": {"mean_charges_e": {"Ag": 0.78, "Ca": 1.53, "O": -1.41}, "charges_of_unlike_sites_e": {"O1": -1.47, "O2": -1.37}, "mean_basin_volumes_Å3": {"Ag": 16.8, "Ca": 11.5, "O": 14.9}}, "ground_state": {"method": "r²SCAN", "program": "our DFT code", "energy_above_hull_meV_per_atom": 40, "magnetic_order": "antiferromagnetic"}, "notes_on_the_results": {"notes": ["The remaining notes are on the crystal's structure and ground state.", "Without a U, the gap in r²SCAN of a compound with moments on an open d shell can be several times too narrow."]}, "run_times": {"this_property": ["Our DFT code, r²SCAN single point with Bader charges (24 atoms, 147 k-points, spin-polarised): 40 s on 16 vCPUs (AMD EPYC)."]}}